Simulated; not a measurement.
{"formula": "C16H16N6O8", "space_group": "C2", "property": "electric field gradients and quadrupole couplings", "method": {"name": "r²SCAN+rVV10", "program": "dft", "known_error": "In our tests on 74 crystals, 83 quadrupole couplings of various elements lay typically 10% from the measured ones, and within 25% four times in five, though small ones can be far off."}, "notes": ["The gradients are for atoms at rest. Vzz is the tensor's principal value of largest size. A coupling is the size of eQVzz/h, for the isotope's tabulated quadrupole moment Q (Stone, IAEA, INDC(NDS)-0833, 2021). A site's number counts its element's sites in the structure's order.", "Our tests had no ²H, and no ¹⁴N in a molecule. Where water or a CH₃, NH₃ or NH₄ group turns, a measured coupling is an average, and can be far smaller.", "The remaining notes are on the crystal's structure and ground state.", "In a crystal of molecules, the gap in r²SCAN+rVV10 was typically 35 to 45% narrower than by G₀W₀ in our tests."], "caution": "Some of these results are doubtful; see the notes after them.", "structure": {"cell": {"a": 12.465, "b": 7.516, "c": 10.092, "beta": 114.06}, "sites": [["C", "4c", 0.0164, 0, 0.1943], ["C", "4c", 0.046, 0.9823, 0.9667], ["C", "4c", 0.1021, 0.9304, 0.4269], ["C", "4c", 0.1041, 0.1158, 0.4138], ["C", "4c", 0.1496, 0.8472, 0.5615], ["C", "4c", 0.1521, 0.2261, 0.5343], ["C", "4c", 0.2011, 0.9567, 0.6815], ["C", "4c", 0.2022, 0.1427, 0.6683], ["H", "4c", 0.0256, 0.7332, 0.2575], ["H", "4c", 0.0324, 0.2794, 0.2243], ["H", "4c", 0.1025, 0.0994, 0.0071], ["H", "4c", 0.1466, 0.7045, 0.5734], ["H", "4c", 0.1514, 0.3694, 0.5233], ["H", "4c", 0.19, 0.8467, 0.0133], ["H", "4c", 0.2405, 0.8973, 0.7885], ["H", "4c", 0.2443, 0.2221, 0.7653], ["O", "4c", 0.0119, 0.5042, 0.7774], ["O", "4c", 0.1093, 0.8232, 0.0031], ["O", "4c", 0.1605, 0.3719, 0.9438], ["O", "4c", 0.1901, 0.5831, 0.8158], ["N", "4c", 0.047, 0.8645, 0.2872], ["N", "4c", 0.0509, 0.1526, 0.267], ["N", "4c", 0.1224, 0.4884, 0.8461]], "relaxed_in": "r²SCAN+rVV10", "starting_structure": "a measured one from the Crystallography Open Database"}, "values": {"sites": {"C1": {"Vzz_1e21_V_per_m2": -2.38, "asymmetry": 0.62}, "C2": {"Vzz_1e21_V_per_m2": 2.55, "asymmetry": 0.94}, "C3": {"Vzz_1e21_V_per_m2": -2.63, "asymmetry": 0.32}, "C4": {"Vzz_1e21_V_per_m2": -2.63, "asymmetry": 0.29}, "C5": {"Vzz_1e21_V_per_m2": 2.4, "asymmetry": 0.38}, "C6": {"Vzz_1e21_V_per_m2": 2.28, "asymmetry": 0.41}, "C7": {"Vzz_1e21_V_per_m2": 2.95, "asymmetry": 0.12}, "C8": {"Vzz_1e21_V_per_m2": 2.93, "asymmetry": 0.1}, "H1": {"Vzz_1e21_V_per_m2": 2.64, "asymmetry": 0.15, "isotope": "2H", "quadrupole_coupling_size_MHz": 0.183, "highest_NQR_line_MHz": 0.144}, "H2": {"Vzz_1e21_V_per_m2": 2.68, "asymmetry": 0.14, "isotope": "2H", "quadrupole_coupling_size_MHz": 0.185, "highest_NQR_line_MHz": 0.145}, "H3": {"Vzz_1e21_V_per_m2": 2.47, "asymmetry": 0.02, "isotope": "2H", "quadrupole_coupling_size_MHz": 0.171, "highest_NQR_line_MHz": 0.129}, "H4": {"Vzz_1e21_V_per_m2": 2.91, "asymmetry": 0.05, "isotope": "2H", "quadrupole_coupling_size_MHz": 0.201, "highest_NQR_line_MHz": 0.153}, "H5": {"Vzz_1e21_V_per_m2": 2.92, "asymmetry": 0.06, "isotope": "2H", "quadrupole_coupling_size_MHz": 0.202, "highest_NQR_line_MHz": 0.155}, "H6": {"Vzz_1e21_V_per_m2": 3.19, "asymmetry": 0.17, "isotope": "2H", "quadrupole_coupling_size_MHz": 0.22, "highest_NQR_line_MHz": 0.175}, "H7": {"Vzz_1e21_V_per_m2": 2.83, "asymmetry": 0.05, "isotope": "2H", "quadrupole_coupling_size_MHz": 0.196, "highest_NQR_line_MHz": 0.149}, "H8": {"Vzz_1e21_V_per_m2": 2.85, "asymmetry": 0.06, "isotope": "2H", "quadrupole_coupling_size_MHz": 0.197, "highest_NQR_line_MHz": 0.151}, "O1": {"Vzz_1e21_V_per_m2": 22.0, "asymmetry": 0.67, "isotope": "17O", "quadrupole_coupling_size_MHz": 13.6, "highest_NQR_line_MHz": 3.8}, "O2": {"Vzz_1e21_V_per_m2": 17.0, "asymmetry": 0.91, "isotope": "17O", "quadrupole_coupling_size_MHz": 10.5, "highest_NQR_line_MHz": 2.82}, "O3": {"Vzz_1e21_V_per_m2": 21.4, "asymmetry": 0.75, "isotope": "17O", "quadrupole_coupling_size_MHz": 13.3, "highest_NQR_line_MHz": 3.66}, "O4": {"Vzz_1e21_V_per_m2": -20.9, "asymmetry": 0.98, "isotope": "17O", "quadrupole_coupling_size_MHz": 13.0, "highest_NQR_line_MHz": 3.44}, "N1": {"Vzz_1e21_V_per_m2": -4.31, "asymmetry": 0.73, "Vzz_axis": "at 89° to the line to its nearest atom, an H", "isotope": "14N", "quadrupole_coupling_size_MHz": 2.13, "highest_NQR_line_MHz": 1.99}, "N2": {"Vzz_1e21_V_per_m2": -4.57, "asymmetry": 0.66, "Vzz_axis": "along a", "isotope": "14N", "quadrupole_coupling_size_MHz": 2.26, "highest_NQR_line_MHz": 2.07}, "N3": {"Vzz_1e21_V_per_m2": 0.41, "asymmetry": 0.37, "Vzz_axis": "at 79° to its shortest bond (to O)", "isotope": "14N", "quadrupole_coupling_size_MHz": 0.204, "highest_NQR_line_MHz": 0.172}}}, "ground_state": {"method": "r²SCAN+rVV10", "program": "dft", "energy_above_hull_meV_per_atom": 350, "magnetic_order": "none"}, "notes_on_the_results": {"notes": ["By Löwdin's projections, N1's p orbital along the axis of Vzz holds 1.47 electrons, and the two across it 1.25 each on average; N2's p orbital along the axis of Vzz holds 1.49 electrons, and the two across it 1.25 each on average; N3's p orbital along the axis of Vzz holds 0.99 electrons, and the two across it 1.07 each on average. These counts move charge from anions to cations, so they compare only between sites with like neighbours, and to about 0.03 electron. In our tests such counts followed large changes of a gradient, but not always those of about 10%.", "Where the asymmetry is near 1, Vzz's sign and axis say little.", "The remaining notes are on the crystal's structure and ground state.", "Its volume ends 7% smaller than in the measured structure from which it began. The calculation leaves out thermal and zero-point expansion."]}, "run_times": {"this_property": ["r²SCAN+rVV10 single point with electric field gradients (46 atoms, 96 k-points): 31 s on 16 vCPUs (Intel Xeon).", "r²SCAN+rVV10 single point (46 atoms, 96 k-points): 54 s on 16 vCPUs (Intel Xeon).", "Together these used 23 vCPU-minutes."]}}